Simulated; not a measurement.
{"molecule": "ZrCl(NH2)2", "what": "How diamidochlorozirconium ionises, takes up an electron and breaks into ions, in the gas", "formula": "H4ClN2Zr", "ligands": {"NH2": "amido"}, "about": "Each species is calculated as one molecule in vacuum, in its lowest form found. Molecules are chosen to fill series, and some have never been made.", "series": ["The ions of MCl(NH2)2, in the gas", "The ions of Zr(NH2)2X, in the gas", "The ions of ZrClX2, in the gas", "The ions of ZrClₙ(NH2)2, in the gas", "The ions of ZrCl₃₋ₙ(NH2)ₙ, in the gas", "The ions of ZrCl(NH2)ₙ, in the gas", "Ions by the loss of Cl from MCl(NH2)2, in the gas", "Ions by the loss of X from Zr(NH2)2X, in the gas", "Ions by the loss of Cl from ZrClX2, in the gas", "Ions by the loss of Cl from ZrCl₃₋ₙ(NH2)ₙ, in the gas", "Ions by the loss of Cl from ZrCl(NH2)ₙ, in the gas", "Ions by the loss of NH2 from MCl(NH2)2, in the gas", "Ions by the loss of NH2 from Zr(NH2)2X, in the gas", "Ions by the loss of X from ZrClX2, in the gas", "Ions by the loss of NH2 from ZrClₙ(NH2)2, in the gas", "Ions by the loss of NH2 from ZrCl₃₋ₙ(NH2)ₙ, in the gas", "Ions by the loss of NH2 from ZrCl(NH2)ₙ, in the gas"], "method": {"program": "PySCF 2.15.1, with density fitting. Our own code converges most of its orbitals, by direct minimisation, moves the atoms, and does some of its sums in a faster order.", "structures": "Relaxed in ωB97X-D3(BJ) and def2-TZVP (def2-SVP on C and H past 12 atoms), with core potentials beyond Kr, and with diffuse s and p functions for an anion. Differences of its forces gave the harmonic vibrations. Hirshfeld's charges and spins rest on spherical, spin-restricted Hartree–Fock atoms in their ground configurations, with fractional fillings.", "search": "A neutral's shapes, conformers and spins were searched with the learned potential OrbMol-v2, and then with DFT. Each ion was relaxed in its likely spins, first in def2-SVP, from the neutral's structure, from forms that the potential proposed and, with up to 8 atoms, from stretched and bent ones. It's the lowest form that any start reached, even if its bonds changed. Other isomers weren't searched for, and may lie lower.", "energies": "Differences of single points on those structures, with all electrons and scalar relativity (X2C), in x2c-TZVPPall with diffuse s, p and d functions (on H, x2c-TZVPall with a diffuse s). Each electronic state is the lowest found in ωB97X-D3(BJ), and the other methods start from it. Open shells are unrestricted, and so is a singlet where that was found to lower it. The main method is ωB97M-V, whose VV10 term is added after convergence, and B2GP-PLYP is a double hybrid. Each species has the spin that is lowest in ωB97M-V, unless all three other functionals put another lower. PBE0, and r²SCAN more so, tend to spread a hole or an extra electron too widely, which makes such ions too stable. An anion counts only if it holds its electron, in ωB97M-V and at its own structure, since the energy of one that doesn't depends on the basis.", "CCSD(T)": "On BHandHLYP's determinant of the same state, in x2c-QZVPPall with diffuse s to f functions (on H, x2c-TZVPPall with diffuse s and p). The empty orbitals are cut to the natural ones with fillings over about 10⁻⁴, and MP2 adds the rest. The valence is correlated, with the outer core of groups 1 to 12 and the filled d shell of groups 13 and 14. It isn't extrapolated to a complete basis.", "shared_terms": "Every method's value includes the same spin–orbit shift, from two-component X2C with Boettger's screening, in a split-valence basis, with 30% exact and 70% non-collinear Slater exchange, whose spin part is scaled where a transition metal's spin would otherwise change. In tests that scaling itself lowered a state by up to 0.14 eV (2% of an ionisation energy), and which states had it isn't recorded. The shift can also miss much of a degenerate level's lowering, which matters most in small radicals of heavy metals. Adiabatic values and thresholds are for 0 K, with the same unscaled zero-point energies. Vertical ones have none. An affinity is positive where the anion lies below the neutral.", "neutrals_whose_search_was_refined_in_PBE0-D3(BJ)_in_dft": ["ZrCl(NH2)2", "NH2"]}, "checks_against_measurements": ["On 24 measured vertical ionisation energies of transition metals' compounds (d⁰ and d¹⁰ halides and oxides, metallocenes and two carbonyls), ωB97M-V is off by a mean of 0.22 eV (2.3%), which passes the limit of 5% that was set beforehand, as do its trends. It had no case like this one, so this counts as unchecked.", "On 23 measured adiabatic ionisation energies of transition metals' compounds (small oxides, carbonyls, Cp compounds and three monofluorides), ωB97M-V is off by a mean of 0.22 eV (2.9%), which passes the limit of 5% that was set beforehand, as do its trends. It had no case like this one, so this counts as unchecked.", "On 36 measured adiabatic electron affinities of transition metals' compounds (mostly oxides and carbonyls, with only two halides), ωB97M-V is off by a mean of 0.20 eV (9.8%), which passes the limit of 12% that was set beforehand, as do its trends. It had no case like this one, so this counts as unchecked.", "On 14 measured vertical detachment energies (two thirds of them of metal halides' closed-shell anions), ωB97M-V is off by a mean of 0.13 eV (2.7%), but that is too few to judge. It gave no value for 1 more. Its mean signed error is -2.0%, and its largest is 0.22 eV. Its differences between related molecules are 17% off, and 5 of the 5 that are clearly not zero have the right sign. The other methods' mean errors are PBE0-D3(BJ) 11.1% on 14, r²SCAN-D4 15.0% on 14, B2GP-PLYP-D3(BJ) 5.4% on 14, CCSD(T) 1.2% on 14.", "On 16 measured thresholds of dissociative ionisation (of halomethanes, three hydrides and three carbonyls), ωB97M-V is off by a mean of 0.25 eV (2.1%), which passes the limit of 3% that was set beforehand, as do its trends. It had no case like this one, so this counts as unchecked.", "Vertical affinities and the other thresholds have no check of their own."], "check_of_the_search": "120 of these molecules, of up to 25 atoms, were drawn at random and calculated again from other starts, with twice the search. Of 63 main-group ones, 59 kept their ionisation energies and adiabatic affinity within 0.05 eV (about 0.5% of an ionisation energy), and in 1 a value changed by over 0.2 eV or only one search found the ion. Of 57 with a transition metal, 54 kept their ionisation energies and adiabatic affinity within 0.05 eV (about 0.5% of an ionisation energy), and in none a value changed by over 0.2 eV or only one search found the ion.", "check_in_a_second_code": "Psi4 1.11 repeated ωB97M-V's single points for 56 small molecules drawn at random, from its own first guess and with no search for the electronic state. Of 99 adiabatic ionisation energies and affinities, 88 agree within 0.02 eV (about 0.2% of an ionisation energy, or 1% of an affinity), and 9 differ by over 0.1 eV. In 8 of those Psi4's total energies are the higher, as they would be if it stopped in a higher state. The median difference is 0.3 meV. ", "doubts": ["Some of these results are doubtful; see the notes after them."], "ionisation": {"vertical_ionisation_energy": {"eV": {"ωB97M-V": 6.52, "PBE0-D3(BJ)": 6.53, "r²SCAN-D4": 6.5, "B2GP-PLYP-D3(BJ)": 6.49, "CCSD(T)": 6.55}, "agreement": "They agree on its sign, and span 0.06 eV (1% of ωB97M-V's).", "of_which_eV": {"spin–orbit": 0.0}}, "adiabatic_ionisation_energy": {"eV": {"ωB97M-V": 6.42, "PBE0-D3(BJ)": 6.41, "r²SCAN-D4": 6.41, "B2GP-PLYP-D3(BJ)": 6.41, "CCSD(T)": 6.48}, "agreement": "They agree on its sign, and span 0.07 eV (1% of ωB97M-V's).", "of_which_eV": {"zero-point": 0.05, "spin–orbit": 0.0}}, "the_ion's_relaxation_from_the_neutral's_structure_in_ωB97M-V_eV": -0.15, "the_orbital_that_is_emptied_in_ωB97M-V": {"percent_on": {"Zr 4d": 66, "Zr 5s": 29}, "rms_radius_Å": 1.6, "without_that_electron_it_is_a": "singlet"}}, "attachment": {"vertical_electron_affinity": {"eV": {"ωB97M-V": 0.3, "PBE0-D3(BJ)": 0.24, "r²SCAN-D4": 0.18, "B2GP-PLYP-D3(BJ)": 0.4, "CCSD(T)": 0.5}, "agreement": "They agree on its sign, and span 0.32 eV (107% of ωB97M-V's).", "of_which_eV": {"spin–orbit": 0.0}}, "adiabatic_electron_affinity": {"eV": {"ωB97M-V": 0.47, "PBE0-D3(BJ)": 0.35, "r²SCAN-D4": 0.3, "B2GP-PLYP-D3(BJ)": 0.53, "CCSD(T)": 0.64}, "agreement": "They agree on its sign, and span 0.34 eV (72% of ωB97M-V's).", "of_which_eV": {"zero-point": 0.06, "spin–orbit": 0.0}}, "anion's_vertical_detachment_energy": {"eV": {"ωB97M-V": 0.57, "PBE0-D3(BJ)": 0.49, "r²SCAN-D4": 0.43, "B2GP-PLYP-D3(BJ)": 0.63, "CCSD(T)": 0.75}, "agreement": "They agree on its sign, and span 0.32 eV (56% of ωB97M-V's).", "of_which_eV": {"spin–orbit": 0.0}}, "the_ion's_relaxation_from_the_neutral's_structure_in_ωB97M-V_eV": -0.11, "the_extra_electron's_orbital_in_the_relaxed_anion_in_ωB97M-V": {"percent_on": {"Zr 4d": 52, "Zr 5s": 41, "beyond the free atoms' filled and partly filled shells": 5}, "rms_radius_Å": 2.3, "without_that_electron_it_is_a": "doublet"}}, "breaking": {"a_threshold_is": "The least energy that an electron has to bring, for two parts at rest in their lowest forms. An ion can appear later than that, since no barrier or rate of breaking is calculated, and attachment happens only at the molecule's resonances, which aren't calculated either. A negative threshold means that the step gives out energy. To break a bond into neutrals or an ion pair, an electron usually has to excite the molecule first, which can take several eV more than the energy given. Only the breaks that are listed were calculated, and another, such as one within a ligand or the loss of H2 or HX, may need less.", "breaks": [{"parts": [{"species": "Zr(NH2)2", "name": "diamidozirconium", "spins": {"Zr(NH2)2": "singlet", "Zr(NH2)2⁺": "doublet", "Zr(NH2)2⁻": "doublet"}, "in_ωB97M-V_eV": {"adiabatic ionisation energy": 5.98, "adiabatic electron affinity": 0.49}}, {"species": "Cl", "name": "chlorine atom", "spins": {"Cl": "doublet", "Cl⁺": "triplet", "Cl⁻": "singlet"}, "in_ωB97M-V_eV": {"adiabatic ionisation energy": 12.99, "adiabatic electron affinity": 3.59}}], "thresholds": [{"bond dissociation energy at 0 K": "ZrCl(NH2)2 → Zr(NH2)2 + Cl", "eV": {"ωB97M-V": 5.48, "PBE0-D3(BJ)": 5.48, "r²SCAN-D4": 5.55, "B2GP-PLYP-D3(BJ)": 5.55, "CCSD(T)": 5.47}, "agreement": "They agree on its sign, and span 0.08 eV (1% of ωB97M-V's).", "of_which_eV": {"zero-point": -0.05, "spin–orbit": -0.06}}, {"dissociative ionisation": "e⁻ + ZrCl(NH2)2 → Zr(NH2)2⁺ + Cl + 2 e⁻", "eV": {"ωB97M-V": 11.45, "PBE0-D3(BJ)": 11.4, "r²SCAN-D4": 11.47, "B2GP-PLYP-D3(BJ)": 11.47, "CCSD(T)": 11.51}, "agreement": "They agree on its sign, and span 0.11 eV (1% of ωB97M-V's).", "of_which_eV": {"zero-point": -0.02, "spin–orbit": -0.04}, "dissociation_energy_of_ZrCl(NH2)2⁺_into_these_in_ωB97M-V_eV": 5.03}, {"dissociative ionisation": "e⁻ + ZrCl(NH2)2 → Zr(NH2)2 + Cl⁺ + 2 e⁻", "eV": {"ωB97M-V": 18.46, "PBE0-D3(BJ)": 18.45, "r²SCAN-D4": 18.58, "B2GP-PLYP-D3(BJ)": 18.44, "CCSD(T)": 18.37}, "agreement": "They agree on its sign, and span 0.21 eV (1% of ωB97M-V's).", "of_which_eV": {"zero-point": -0.05, "spin–orbit": -0.03}, "dissociation_energy_of_ZrCl(NH2)2⁺_into_these_in_ωB97M-V_eV": 12.04}, {"dissociative attachment": "e⁻ + ZrCl(NH2)2 → Zr(NH2)2⁻ + Cl", "eV": {"ωB97M-V": 4.99, "PBE0-D3(BJ)": 5.03, "r²SCAN-D4": 5.14, "B2GP-PLYP-D3(BJ)": 5.05, "CCSD(T)": 4.85}, "agreement": "They agree on its sign, and span 0.29 eV (6% of ωB97M-V's).", "of_which_eV": {"zero-point": -0.09, "spin–orbit": -0.04}, "dissociation_energy_of_ZrCl(NH2)2⁻_into_these_in_ωB97M-V_eV": 5.46}, {"dissociative attachment": "e⁻ + ZrCl(NH2)2 → Zr(NH2)2 + Cl⁻", "eV": {"ωB97M-V": 1.89, "PBE0-D3(BJ)": 1.96, "r²SCAN-D4": 1.98, "B2GP-PLYP-D3(BJ)": 2.04, "CCSD(T)": 1.95}, "agreement": "They agree on its sign, and span 0.15 eV (8% of ωB97M-V's).", "of_which_eV": {"zero-point": -0.05, "spin–orbit": -0.02}, "dissociation_energy_of_ZrCl(NH2)2⁻_into_these_in_ωB97M-V_eV": 2.36}, {"ion pair": "e⁻ + ZrCl(NH2)2 → Zr(NH2)2⁺ + Cl⁻ + e⁻", "eV": {"ωB97M-V": 7.87, "PBE0-D3(BJ)": 7.88, "r²SCAN-D4": 7.9, "B2GP-PLYP-D3(BJ)": 7.96, "CCSD(T)": 7.99}, "agreement": "They agree on its sign, and span 0.12 eV (2% of ωB97M-V's).", "of_which_eV": {"zero-point": -0.02, "spin–orbit": 0.0}}]}, {"parts": [{"species": "ZrCl(NH2)", "name": "amidochlorozirconium", "spins": {"ZrCl(NH2)": "triplet", "ZrCl(NH2)⁺": "doublet", "ZrCl(NH2)⁻": "doublet"}, "in_ωB97M-V_eV": {"adiabatic ionisation energy": 6.5, "adiabatic electron affinity": 1.03}}, {"species": "NH2", "name": "amino radical", "spins": {"NH2": "doublet", "NH2⁺": "triplet", "NH2⁻": "singlet"}, "in_ωB97M-V_eV": {"adiabatic ionisation energy": 11.11, "adiabatic electron affinity": 0.67}}], "thresholds": [{"bond dissociation energy at 0 K": "ZrCl(NH2)2 → ZrCl(NH2) + NH2", "eV": {"ωB97M-V": 4.59, "PBE0-D3(BJ)": 4.46, "r²SCAN-D4": 4.41, "B2GP-PLYP-D3(BJ)": 4.59, "CCSD(T)": 4.63}, "agreement": "They agree on its sign, and span 0.22 eV (5% of ωB97M-V's).", "of_which_eV": {"zero-point": -0.16, "spin–orbit": -0.01}}, {"dissociative ionisation": "e⁻ + ZrCl(NH2)2 → ZrCl(NH2)⁺ + NH2 + 2 e⁻", "eV": {"ωB97M-V": 11.09, "PBE0-D3(BJ)": 11.0, "r²SCAN-D4": 10.94, "B2GP-PLYP-D3(BJ)": 11.13, "CCSD(T)": 11.2}, "agreement": "They agree on its sign, and span 0.26 eV (2% of ωB97M-V's).", "of_which_eV": {"zero-point": -0.14, "spin–orbit": 0.0}, "dissociation_energy_of_ZrCl(NH2)2⁺_into_these_in_ωB97M-V_eV": 4.66}, {"dissociative ionisation": "e⁻ + ZrCl(NH2)2 → ZrCl(NH2) + NH2⁺ + 2 e⁻", "eV": {"ωB97M-V": 15.7, "PBE0-D3(BJ)": 15.55, "r²SCAN-D4": 15.49, "B2GP-PLYP-D3(BJ)": 15.67, "CCSD(T)": 15.76}, "agreement": "They agree on its sign, and span 0.27 eV (2% of ωB97M-V's).", "of_which_eV": {"zero-point": -0.22, "spin–orbit": -0.01}, "dissociation_energy_of_ZrCl(NH2)2⁺_into_these_in_ωB97M-V_eV": 9.27}, {"dissociative attachment": "e⁻ + ZrCl(NH2)2 → ZrCl(NH2)⁻ + NH2", "eV": {"ωB97M-V": 3.56, "PBE0-D3(BJ)": 3.65, "r²SCAN-D4": 3.7, "B2GP-PLYP-D3(BJ)": 3.62, "CCSD(T)": 3.5}, "agreement": "They agree on its sign, and span 0.20 eV (6% of ωB97M-V's).", "of_which_eV": {"zero-point": -0.19, "spin–orbit": -0.02}, "dissociation_energy_of_ZrCl(NH2)2⁻_into_these_in_ωB97M-V_eV": 4.03}, {"dissociative attachment": "e⁻ + ZrCl(NH2)2 → ZrCl(NH2) + NH2⁻", "eV": {"ωB97M-V": 3.92, "PBE0-D3(BJ)": 3.92, "r²SCAN-D4": 3.88, "B2GP-PLYP-D3(BJ)": 3.94, "CCSD(T)": 3.91}, "agreement": "They agree on its sign, and span 0.06 eV (2% of ωB97M-V's).", "of_which_eV": {"zero-point": -0.17, "spin–orbit": -0.01}, "dissociation_energy_of_ZrCl(NH2)2⁻_into_these_in_ωB97M-V_eV": 4.39}, {"ion pair": "e⁻ + ZrCl(NH2)2 → ZrCl(NH2)⁺ + NH2⁻ + e⁻", "eV": {"ωB97M-V": 10.42, "PBE0-D3(BJ)": 10.46, "r²SCAN-D4": 10.41, "B2GP-PLYP-D3(BJ)": 10.48, "CCSD(T)": 10.48}, "agreement": "They agree on its sign, and span 0.07 eV (1% of ωB97M-V's).", "of_which_eV": {"zero-point": -0.15, "spin–orbit": 0.0}}]}], "notes": ["In ωB97M-V the lowest dissociative ionisation here is e⁻ + ZrCl(NH2)2 → ZrCl(NH2)⁺ + NH2 + 2 e⁻, at 11.09 eV. It's the lowest in the other methods too.", "In ωB97M-V the lowest dissociative attachment here is e⁻ + ZrCl(NH2)2 → Zr(NH2)2 + Cl⁻, at 1.89 eV. It's the lowest in the other methods too."]}, "structures": [{"species": "ZrCl(NH2)2", "spin": "doublet", "⟨S²⟩_in_ωB97M-V": 0.75, "in_ωB97X-D3(BJ)": {"parts": [{"part": "Zr", "count": 1, "Hirshfeld_charge_e": 0.58, "Hirshfeld_spin": 0.96}, {"part": "Cl", "count": 1, "distances_Å": {"Zr–Cl": 2.373}, "Hirshfeld_charge_e": -0.26, "Hirshfeld_spin": 0.02}, {"part": "NH2", "count": 2, "distances_Å": {"Zr–N": 2.028}, "Hirshfeld_charge_e": -0.16, "Hirshfeld_spin": 0.01}], "angles_degrees": {"Cl–Zr–N": [122], "N–Zr–N": [116]}, "zero_point_energy_eV": 1.354, "harmonic_wavenumbers_cm⁻¹": "74 100 133 208 230 374 407 498 502 508 638 655 1552 1558 3558 3560 3644 3644", "atoms_Å": "Zr 0.000 0.000 0.000; Cl -0.531 -2.270 0.441; N 1.219 0.536 -1.530; H 1.685 -0.084 -2.180; H 1.466 1.487 -1.774; N -0.728 1.510 1.142; H -1.321 1.422 1.957; H -0.556 2.496 0.985"}}, {"species": "ZrCl(NH2)2⁺", "spin": "singlet", "spins_relaxed": ["singlet", "triplet"], "starts_relaxed": {"by the learned potential": 30, "by DFT": 8}, "in_ωB97X-D3(BJ)": {"parts": [{"part": "Zr", "count": 1, "Hirshfeld_charge_e": 1.11}, {"part": "Cl", "count": 1, "distances_Å": {"Zr–Cl": 2.295}, "Hirshfeld_charge_e": -0.1}, {"part": "NH2", "count": 2, "distances_Å": {"Zr–N": 1.966}, "Hirshfeld_charge_e": -0.01}], "angles_degrees": {"Cl–Zr–N": [117], "N–Zr–N": [113]}, "zero_point_energy_eV": 1.407, "harmonic_wavenumbers_cm⁻¹": "68 119 167 350 384 440 475 555 663 683 725 733 1551 1557 3513 3518 3596 3597", "atoms_Å": "Zr 0.000 0.000 0.000; Cl -0.029 -2.156 0.785; N 1.440 0.474 -1.251; H 2.024 -0.189 -1.754; H 1.787 1.411 -1.441; N -0.400 1.424 1.294; H -0.838 1.289 2.202; H -0.131 2.402 1.214"}}, {"species": "ZrCl(NH2)2⁻", "spin": "singlet", "spins_relaxed": ["singlet", "triplet"], "electronic_energies_of_other_low_spins_over_this_one_eV": {"triplet": {"ωB97M-V": 0.41, "PBE0-D3(BJ)": 0.25, "r²SCAN-D4": 0.21, "B2GP-PLYP-D3(BJ)": 0.51}}, "starts_relaxed": {"by the learned potential": 52, "by DFT": 15}, "in_ωB97X-D3(BJ)": {"parts": [{"part": "Zr", "count": 1, "Hirshfeld_charge_e": -0.02}, {"part": "Cl", "count": 1, "distances_Å": {"Zr–Cl": 2.434}, "Hirshfeld_charge_e": -0.38}, {"part": "NH2", "count": 1, "distances_Å": {"Zr–N": 2.067}, "Hirshfeld_charge_e": -0.29}, {"part": "NH2", "count": 1, "distances_Å": {"Zr–N": 2.064}, "Hirshfeld_charge_e": -0.31}], "angles_degrees": {"Cl–Zr–N": [121, 126], "N–Zr–N": [113]}, "zero_point_energy_eV": 1.292, "harmonic_wavenumbers_cm⁻¹": "53 83 124 132 199 286 300 320 324 426 571 585 1486 1538 3545 3570 3642 3660", "atoms_Å": "Zr 0.000 0.000 0.000; Cl -0.809 -2.290 0.161; N 1.437 0.518 -1.392; H 1.839 -0.087 -2.095; H 1.852 1.435 -1.479; N -0.583 1.580 1.193; H -0.223 1.791 2.114; H -1.378 2.170 0.982"}}], "notes_on_the_results": {"doubts": ["The methods disagree on the spin of Zr(NH2)2: the triplet is lower in PBE0-D3(BJ) and r²SCAN-D4, by up to 0.05 eV. The relaxed Zr(NH2)2 is taken as the singlet in every method.", "In ωB97M-V, Zr(NH2)2 is a mixture of spins (⟨S²⟩ is 0.58, against 0.00 for a pure singlet), and no energy is corrected for that.", "In the reference determinant of B2GP-PLYP-D3(BJ), Zr(NH2)2⁻ is a mixture of spins (⟨S²⟩ is 0.95, against 0.75 for a pure doublet), which makes B2GP-PLYP-D3(BJ) less sure.", "The singlet of ZrCl(NH2) lies too close to its triplet to be sure of its spin."]}, "run_times": ["ωB97X-D3(BJ) relaxations of a neutral species, with its vibrations, and its single points in four functionals and with spin–orbit coupling, and its ions at that structure, its Hartree–Fock orbitals and its dipole in small fields, in PySCF, 5 runs (1 to 8 atoms): 20 to 1,071 s each on 4 vCPUs (AMD EPYC, Intel Xeon).", "CCSD(T) in a quadruple-zeta basis, in PySCF, 6 runs (8 atoms): 94 to 615 s each on 16 vCPUs (AMD EPYC, Intel Xeon).", "search over the ions' shapes, conformers and spins, with the learned potential OrbMol-v2, 4 runs (3 to 8 atoms): 16 to 39 s each on 4 vCPUs (AMD EPYC).", "ωB97X-D3(BJ) relaxations of a cation, with its vibrations, and its single points in four functionals and with spin–orbit coupling, in PySCF, 5 runs (1 to 8 atoms): 14 to 471 s each on 4 vCPUs (AMD EPYC).", "ωB97X-D3(BJ) relaxations of an anion, with its vibrations, and its single points in four functionals and with spin–orbit coupling, in PySCF, 5 runs (1 to 8 atoms): 13 to 1,340 s each on 4 vCPUs (AMD EPYC, Intel Xeon).", "search over shapes, conformers and spins, with the learned potential OrbMol-v2, 2 runs (5 to 7 atoms): 26 to 53 s each on 4 vCPUs (AMD EPYC).", "CCSD(T) in a quadruple-zeta basis, in PySCF, 6 runs (5 to 7 atoms): 126 to 985 s each on 8 vCPUs (AMD EPYC, Intel Xeon).", "CCSD(T) in a quadruple-zeta basis, in PySCF, 6 runs (1 to 3 atoms): 6 to 10 s each on 4 vCPUs (AMD EPYC)."]}